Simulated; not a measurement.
{"film": "amorphous Si₃N₄", "guest": "Os", "method": "Plane-wave PAW DFT in our DFT code, at Γ, in fixed periodic cells with one added atom of the guest. Many starts were proposed by a learned potential, and r²SCAN found every structure here, with a cutoff of 330 eV, coarse grids and a held total spin. Energies are single points at those structures, with a free spin and the program's search for lower electronic states, in r²SCAN, r²SCAN+rVV10 and PBEsol at 570 eV, and in HSE06 and DD-PBE0 at 510 eV. (The cutoffs are smooth, and the program's warnings quote their upper ends, 10% higher.) Another method may prefer another site, spin or path than r²SCAN's. DD-PBE0 is PBE0 with 1/ε∞ of exact exchange, here 0.24. A full shell with a wide gap was tested for a magnetic state only in r²SCAN. There is no spin–orbit coupling, and no thermal or zero-point term. A cell's highest filled and lowest empty Kohn–Sham levels are given where they lie at the guest, shifted for its images, which can put them outside the gap.", "cells": "The film is modelled by 6 periodic cells, with no surface, which were chosen from 32 for a low energy, a wide gap and few dangling bonds. First learned NEP potentials quenched them from the melt at a median rate of about 20 K/ps and a chosen density, with springs against gas molecules, and the learned PET-MAD-S 1.6 annealed those. r²SCAN, in an earlier build of our DFT code, then aged each by keeping whichever of over 100 local disturbances lowered it, and r²SCAN+rVV10 relaxed it to zero stress. This record uses 4 of them.", "check_against_measurements": "We found no measured energy of solution or charge level to check these against. Ten ions' bonds in silica, two silicate glasses and As₂Se₃ were a mean of 3.7% from those in X-ray absorption, and mostly too long, which missed our mark of 3%. The measured ions have compensating charges nearby, which these lack, and six are in a glass of another composition.", "known_errors": "Cells scatter by a median 0.14 eV, and in 10 trials another seed's first search moved the stablest energy by a mean of 0.15 eV (each about 6% of a typical one), and at worst by 0.65 eV. In cells four times as large, 9 energies at charge +1 moved by a mean of 0.02 eV (about 1%), 16 at +2 by 0.10 eV (2%), and 10 at higher charges by 0.25 eV (5%), and at worst by 0.53 eV. About a tenth of charged sites have a potential that is centred away from the guest, and can be further off. VASP's r²SCAN, at the same structures, differed from 21 energies of solution by a mean of 0.04 eV (1.5%). A search twice as hard found a site over 0.1 eV lower for 16 of 81 charges, and ended that much higher for 3. Real films have rarer and deeper sites, and other defects, than a few small cells do, and their density may differ.", "film_alone": {"atoms_in_a_cell": {"N": 64, "Si": 48}, "density_g_per_cm3": 3.08, "r²SCAN_permittivity_at_Γ_as_a_median_of_three_cells": {"static": 8.44, "optical": 4.11}, "gap_at_Γ_eV": {"r²SCAN": 3.44, "r²SCAN+rVV10": 3.4, "PBEsol": 2.91, "HSE06": 4.31, "DD-PBE0": 4.98}, "flaws_summed_over_these_cells": {"N with 4 bonds": 14, "N with 2 bonds": 8, "Si with 5 bonds": 6}}, "definitions": "An energy of solution is that of moving one atom from its own crystal (hcp Os, relaxed in each semilocal method on a dense mesh), or from the vacuum, to the lowest site found in a cell. Any electrons go to or from the middle of that method's gap. A real contact sets another Fermi level, and each eV higher adds the charge × 1 eV, so a negative energy needn't mean that the metal dissolves. A charge is the whole cell's, and needn't be the guest's oxidation state. Its images are corrected by Kumagai and Oba's scheme. Charges from −1 to +4 were tried. A learned potential relaxed over 100 starts in a cell, in its voids and its bonds, and at each charge r²SCAN relaxed the lowest few and some others. In cell 1 r²SCAN also started from low sites found there for Cu. The guest replaces no atom, so a slow reaction with the film could end lower. A charge has values only if r²SCAN leaves no loose electron, hole or spin in the film in at least half of the cells, though the film's own bonds may take up or give a pair of electrons. A level under 0 or over the gap lies in a band. Two of the film's atoms count as bonded up to 0.33 Å over their covalent radii's sum, unless both are Si, Ge, B or P and they share two or more N, O or C neighbours. A bond is listed as broken or made only if their distance also changes by over 0.5 Å, and a metal's contacts with metals, Si or Ge aren't listed.", "stablest_charge_at_mid-gap": {"r²SCAN": "0", "r²SCAN+rVV10": "0", "PBEsol": "0", "HSE06": "0", "DD-PBE0": "0"}, "its_mean_energy_of_solution_eV": {"from_its_crystal": {"r²SCAN": 3.3, "r²SCAN+rVV10": 3.28, "PBEsol": 3.4}, "from_the_free_atom": {"r²SCAN": -4.79, "r²SCAN+rVV10": -5.29, "PBEsol": -6.06, "HSE06": -4.4, "DD-PBE0": -4.4}}, "references'_moments_μB": {"the_free_atom": 4.0}, "mean_charge_levels_over_the_valence_edge_eV": {"r²SCAN": {"+4/+3": -0.83, "+3/+2": 0.09, "+2/+1": 0.3, "+1/0": 1.22, "0/−1": 1.9}, "r²SCAN+rVV10": {"+4/+3": -0.82, "+3/+2": 0.11, "+2/+1": 0.28, "+1/0": 1.25, "0/−1": 1.89}, "PBEsol": {"+4/+3": -0.75, "+3/+2": 0.14, "+2/+1": 0.23, "+1/0": 1.16, "0/−1": 1.71}, "HSE06": {"+4/+3": -0.29, "+3/+2": 0.7, "+2/+1": 0.97, "+1/0": 1.78, "0/−1": 2.57}, "DD-PBE0": {"+4/+3": 0.05, "+3/+2": 1.04, "+2/+1": 1.29, "+1/0": 2.13, "0/−1": 2.9}}, "methods_agree_on": {"the_stablest_charge": true, "the_sign_from_its_crystal": true, "the_sign_from_the_free_atom": true}, "by_charge": {"−1": {"mean_from_its_crystal_eV": {"r²SCAN": 3.48, "r²SCAN+rVV10": 3.47, "PBEsol": 3.65}, "mean_from_the_free_atom_eV": {"r²SCAN": -4.61, "r²SCAN+rVV10": -5.09, "PBEsol": -5.81, "HSE06": -3.99, "DD-PBE0": -3.98}, "r²SCAN_lowest_sites": {"cell 1": {"from_its_crystal_eV": 3.19, "charge_correction_in_that_eV": 0.21, "film's_bonds_changed": {"broken": {"Si–N": 5}, "made": {"Si–N": 4}}, "neighbours_Å": "N 2.20, Si 2.25, Si 2.29, N 2.31, N 2.38, N 2.38", "guest's_Bader_charge_e": -0.51, "cell's_moment_μB": 1.0, "guest's_Hirshfeld_moment_μB": 0.64, "highest_filled_level": {"over_the_film's_valence_edge_eV": 1.39, "share_on_the_guest": 0.47}, "lowest_empty_level": {"over_the_film's_valence_edge_eV": 2.84, "share_on_the_guest": 0.52}, "atoms_within_3.6_Å_of_the_guest_xyz": "N -0.78 0.40 2.02; Si 2.10 0.26 0.75; Si 0.21 2.26 -0.27; N -1.62 -1.63 -0.10; N 0.95 -0.20 -2.17; N 0.83 -2.09 0.77; N -1.54 2.37 0.09; Si -2.06 1.37 1.48; Si -0.68 -2.75 0.81; Si 0.53 0.98 2.98; N 2.00 0.15 2.48; Si 2.52 -1.06 -1.74; N 3.21 -0.84 -0.16; N 1.34 2.50 -1.78; Si -3.25 -0.81 -0.14; N 2.83 1.78 0.39; Si -1.95 -2.09 -1.77; Si 0.90 1.36 -2.96; N -2.77 -0.62 -1.84; Si 0.57 -1.62 -3.13"}, "cell 2": {"from_its_crystal_eV": 2.87, "charge_correction_in_that_eV": 0.19, "film's_bonds_changed": {"broken": {"Si–N": 2}}, "neighbours_Å": "N 2.00, N 2.18, Si 2.23, N 2.23, Si 2.29, Si 2.61, N 2.62", "guest's_Bader_charge_e": -0.68, "cell's_moment_μB": 1.0, "guest's_Hirshfeld_moment_μB": 0.65, "highest_filled_level": {"over_the_film's_valence_edge_eV": 1.26, "share_on_the_guest": 0.49}, "lowest_empty_level": {"over_the_film's_valence_edge_eV": 2.52, "share_on_the_guest": 0.53}, "atoms_within_3.6_Å_of_the_guest_xyz": "N -1.36 1.40 0.42; N 1.63 1.31 -0.61; Si -1.53 -1.58 -0.30; N 0.20 -2.17 -0.49; Si -0.99 0.11 -2.06; Si 1.19 -1.40 -1.85; N 1.37 0.76 2.09; Si -2.37 0.87 1.65; Si -1.51 2.61 -0.76; N -2.20 -1.18 -1.89; N 0.28 -0.54 -3.07; Si 0.97 -2.85 0.94; Si 1.39 2.87 -0.13; N -1.43 1.78 -2.28; Si 3.09 0.54 -0.84; N 2.40 -1.90 1.10; Si 2.69 -0.34 1.81; N -0.03 -2.47 2.28; Si 0.15 0.68 3.32; N 2.92 -0.99 -1.62; N -1.55 0.58 3.12"}, "cell 3": {"charge_correction_in_that_eV": 0.14, "film's_bonds_changed": {"broken": {"Si–N": 2}}, "neighbours_Å": "N 2.05, N 2.17, N 2.30, Si 2.30, N 2.32, Si 2.33, Si 2.50, Si 2.60", "guest's_Bader_charge_e": -0.49, "cell's_moment_μB": 1.0, "atoms_within_3.6_Å_of_the_guest_xyz": "N 1.09 1.00 1.42; N -1.20 -0.35 1.78; N 1.12 0.24 -1.99; Si -2.26 -0.25 -0.32; N -1.32 -0.80 -1.73; Si 0.55 -2.03 0.99; Si 1.91 -1.16 -1.13; Si -0.49 0.47 -2.51; Si -0.23 0.92 2.47; Si 2.36 -0.11 1.70; N 1.37 -2.65 -0.39; N 3.04 -0.35 0.08; N -0.96 2.09 -2.11; N -2.87 1.19 -0.40; Si -2.02 -1.87 1.60; N 1.66 -1.66 2.29; N -2.96 -1.70 0.17; N -0.76 -3.05 1.51"}, "cell 4": {"from_its_crystal_eV": 3.37, "charge_correction_in_that_eV": 0.23, "film's_bonds_changed": {"broken": {"Si–N": 2}, "made": {"Si–N": 1}}, "neighbours_Å": "N 2.20, N 2.23, Si 2.27, N 2.31, N 2.48, Si 2.52", "guest's_Bader_charge_e": -0.42, "cell's_moment_μB": 1.0, "guest's_Hirshfeld_moment_μB": 0.73, "highest_filled_level": {"over_the_film's_valence_edge_eV": 1.8, "share_on_the_guest": 0.59}, "lowest_empty_level": {"over_the_film's_valence_edge_eV": 3.31, "share_on_the_guest": 0.55}, "atoms_within_3.6_Å_of_the_guest_xyz": "N 0.04 -0.98 1.97; N 0.19 1.48 -1.66; Si -1.95 1.08 0.44; N 1.75 1.37 0.60; N 1.06 -2.24 -0.18; Si 1.02 0.01 -2.30; Si 0.94 2.52 -0.45; Si 0.32 -2.52 1.36; N -1.52 1.85 1.97; Si 0.31 -2.74 -1.66; N 2.74 0.12 -1.73; Si -1.38 2.04 -2.17; N -2.26 2.35 -0.72; N 0.59 -1.65 -2.91; Si 3.09 1.36 -0.62; Si 0.83 -0.50 3.39; Si 2.12 1.85 2.20"}}}, "0": {"mean_from_its_crystal_eV": {"r²SCAN": 3.3, "r²SCAN+rVV10": 3.28, "PBEsol": 3.4}, "mean_from_the_free_atom_eV": {"r²SCAN": -4.79, "r²SCAN+rVV10": -5.29, "PBEsol": -6.06, "HSE06": -4.4, "DD-PBE0": -4.4}, "r²SCAN_lowest_sites": {"cell 1": {"from_its_crystal_eV": 3.16, "film's_bonds_changed": {"broken": {"Si–N": 5}, "made": {"Si–N": 4}}, "neighbours_Å": "N 2.16, N 2.25, N 2.25, Si 2.29, Si 2.33, N 2.45, N 2.45", "guest's_Bader_charge_e": -0.15, "cell's_moment_μB": 0, "highest_filled_level": {"over_the_film's_valence_edge_eV": 0.51, "share_on_the_guest": 0.46}, "lowest_empty_level": {"over_the_film's_valence_edge_eV": 2.4, "share_on_the_guest": 0.51}, "atoms_within_3.6_Å_of_the_guest_xyz": "N -0.70 0.37 2.01; N -1.56 -1.62 -0.15; N 0.87 -1.97 0.65; Si 2.16 0.28 0.71; Si 0.47 2.27 -0.28; N 1.01 -0.18 -2.22; N -1.32 2.06 -0.08; Si -1.98 1.33 1.46; Si -0.62 -2.73 0.75; Si 0.62 0.99 2.94; N 2.08 0.16 2.42; Si -3.18 -0.80 -0.22; Si 2.60 -1.03 -1.82; N -2.68 -0.63 -1.91; Si -1.86 -2.10 -1.84; N 3.26 -0.78 -0.23; N 1.44 2.48 -1.81; N 2.84 1.82 0.35; Si 1.00 1.37 -3.03; N -3.39 0.37 1.03"}, "cell 2": {"from_its_crystal_eV": 3.29, "film's_bonds_changed": {"broken": {"Si–N": 2}}, "neighbours_Å": "N 1.98, N 2.13, N 2.27, Si 2.29, Si 2.37, N 2.48", "guest's_Bader_charge_e": -0.3, "cell's_moment_μB": 2.0, "guest's_Hirshfeld_moment_μB": 1.24, "highest_filled_level": {"over_the_film's_valence_edge_eV": 0.46, "share_on_the_guest": 0.43}, "lowest_empty_level": {"over_the_film's_valence_edge_eV": 1.61, "share_on_the_guest": 0.52}, "atoms_within_3.6_Å_of_the_guest_xyz": "N -1.39 1.36 0.36; N 1.57 1.23 -0.77; N 0.25 -2.17 -0.63; Si -1.49 -1.67 -0.52; Si -0.98 0.10 -2.16; N 1.35 0.70 1.96; Si 1.24 -1.49 -2.01; Si -2.43 0.88 1.59; Si -1.53 2.58 -0.85; Si 1.38 2.82 -0.27; Si 1.00 -2.89 0.81; N 0.32 -0.54 -3.13; Si 2.69 -0.38 1.69; N -2.17 -1.20 -2.05; N -0.02 -2.44 2.13; N 2.42 -1.94 0.97; Si 3.07 0.49 -0.98; N -1.41 1.76 -2.37; Si 0.14 0.65 3.22; N -1.56 0.54 3.02; N 2.92 -1.05 -1.75; N -2.44 -2.53 0.66"}, "cell 3": {"from_its_crystal_eV": 3.9, "film's_bonds_changed": {"broken": {"Si–N": 1}}, "neighbours_Å": "N 2.04, N 2.17, N 2.29, Si 2.29, N 2.32, Si 2.33, Si 2.51, Si 2.60", "guest's_Bader_charge_e": -0.47, "cell's_moment_μB": 0, "highest_filled_level": {"over_the_film's_valence_edge_eV": 0.5, "share_on_the_guest": 0.46}, "atoms_within_3.6_Å_of_the_guest_xyz": "N 1.08 1.00 1.42; N -1.21 -0.35 1.77; N 1.12 0.25 -1.98; Si -2.25 -0.26 -0.33; N -1.30 -0.82 -1.73; Si 0.54 -2.04 0.98; Si 1.92 -1.16 -1.14; Si -0.48 0.46 -2.51; Si -0.24 0.91 2.48; Si 2.35 -0.10 1.70; N 1.38 -2.64 -0.39; N 3.03 -0.34 0.08; N -0.97 2.09 -2.10; N -2.92 1.15 -0.52; Si -2.03 -1.88 1.59; N 1.65 -1.66 2.29; N -2.96 -1.71 0.15; N -0.79 -3.09 1.44"}, "cell 4": {"from_its_crystal_eV": 2.83, "film's_bonds_changed": {"broken": {"Si–N": 3}, "made": {"Si–N": 2}}, "neighbours_Å": "N 2.06, Si 2.25, N 2.27, N 2.29, N 2.52", "guest's_Bader_charge_e": -0.03, "cell's_moment_μB": 2.0, "guest's_Hirshfeld_moment_μB": 1.41, "highest_filled_level": {"over_the_film's_valence_edge_eV": 0.86, "share_on_the_guest": 0.67}, "lowest_empty_level": {"over_the_film's_valence_edge_eV": 2.42, "share_on_the_guest": 0.52}, "atoms_within_3.6_Å_of_the_guest_xyz": "N 0.12 -1.10 1.74; Si -1.99 1.05 0.15; N 0.22 1.24 -1.89; N 1.88 1.28 0.26; N 1.10 -2.21 -0.51; Si 1.07 2.39 -0.80; N -1.37 1.78 1.63; Si 0.40 -2.60 1.03; Si 1.22 0.05 -2.77; Si 0.95 -0.57 3.12; Si 0.35 -2.74 -1.98; Si 2.25 1.79 1.86; Si -1.30 1.97 -2.49; N -2.22 2.43 -1.00; N 2.83 0.05 -2.07; N 0.60 -1.55 -3.15; N 0.10 3.58 -0.04; Si 3.21 1.29 -0.96"}}}, "+1": {"mean_from_its_crystal_eV": {"r²SCAN": 3.8, "r²SCAN+rVV10": 3.73, "PBEsol": 3.7}, "mean_from_the_free_atom_eV": {"r²SCAN": -4.29, "r²SCAN+rVV10": -4.84, "PBEsol": -5.76, "HSE06": -4.03, "DD-PBE0": -4.04}, "r²SCAN_lowest_sites": {"cell 1": {"from_its_crystal_eV": 4.41, "charge_correction_in_that_eV": 0.2, "film's_bonds_changed": {"broken": {"Si–N": 4}, "made": {"Si–N": 2}}, "neighbours_Å": "N 2.05, N 2.11, N 2.23, Si 2.32, N 2.43, Si 2.48, N 2.52", "guest's_Bader_charge_e": 0.27, "cell's_moment_μB": 1.0, "guest's_Hirshfeld_moment_μB": 0.61, "highest_filled_level": {"over_the_film's_valence_edge_eV": -0.38, "share_on_the_guest": 0.49}, "lowest_empty_level": {"over_the_film's_valence_edge_eV": 0.6, "share_on_the_guest": 0.52}, "atoms_within_3.6_Å_of_the_guest_xyz": "N -0.79 0.21 1.88; N 0.84 -1.87 0.52; N -1.58 -1.57 -0.19; Si 2.18 0.36 0.69; N 1.01 -0.08 -2.21; Si 0.30 2.41 0.51; N -1.37 2.11 0.01; Si -0.64 -2.67 0.70; Si -2.08 1.33 1.45; Si 0.55 0.76 2.89; N 2.04 0.06 2.38; Si -3.20 -0.73 -0.28; Si 2.63 -0.91 -1.86; N -2.66 -0.55 -1.95; N 3.27 -0.66 -0.25; Si -1.87 -2.04 -1.88; N 0.27 2.43 2.33; N 2.80 1.94 0.46; Si 1.03 1.52 -3.01; N 1.53 2.59 -1.86; Si 0.67 -1.51 -3.20"}, "cell 2": {"from_its_crystal_eV": 3.53, "charge_correction_in_that_eV": 0.17, "film's_bonds_changed": {"broken": {"Si–N": 2}, "made": {"Si–N": 1}}, "neighbours_Å": "N 1.99, N 2.13, N 2.16, N 2.22, Si 2.23", "guest's_Bader_charge_e": 0.2, "cell's_moment_μB": 1.0, "guest's_Hirshfeld_moment_μB": 0.68, "highest_filled_level": {"over_the_film's_valence_edge_eV": 0.44, "share_on_the_guest": 0.43}, "lowest_empty_level": {"over_the_film's_valence_edge_eV": 1.77, "share_on_the_guest": 0.56}, "atoms_within_3.6_Å_of_the_guest_xyz": "N -0.14 -1.79 -0.86; N -1.86 0.64 -0.83; N 0.77 2.01 0.10; N 1.70 -0.44 1.35; Si -1.76 -0.84 1.07; Si 0.59 -1.60 2.15; Si 0.24 -1.31 -2.41; Si 1.90 1.30 2.08; Si -0.34 2.84 1.21; N 1.96 -1.22 -2.12; N -1.05 -1.19 2.71; N -0.59 0.08 -3.11; Si -0.83 -3.07 -0.07; Si 1.63 2.36 -1.40; Si -2.96 1.35 0.29; Si -1.91 1.00 -2.46; N 0.36 2.02 2.62; N -2.32 -2.37 0.41; N -3.10 0.08 1.42; N -2.03 2.62 0.91; N 1.75 1.31 -2.78"}, "cell 3": {"from_its_crystal_eV": 4.15, "charge_correction_in_that_eV": 0.22, "film's_bonds_changed": "none", "neighbours_Å": "N 2.10, N 2.14, N 2.27, N 2.30, Si 2.42", "guest's_Bader_charge_e": 0.35, "cell's_moment_μB": 1.0, "guest's_Hirshfeld_moment_μB": 0.8, "highest_filled_level": {"over_the_film's_valence_edge_eV": 0.0, "share_on_the_guest": 0.56}, "lowest_empty_level": {"over_the_film's_valence_edge_eV": 1.62, "share_on_the_guest": 0.65}, "atoms_within_3.6_Å_of_the_guest_xyz": "N 1.14 -0.60 1.66; N -1.03 0.28 -1.86; N -2.21 -0.32 0.38; N 1.18 -1.30 -1.49; Si 0.32 1.54 -1.84; Si -0.42 -1.30 -2.14; Si -1.85 -1.94 0.22; Si -0.12 -0.79 2.75; N -0.87 -2.31 1.86; N -1.28 -2.49 -1.33; N -1.03 0.65 3.00; N 1.72 2.38 -1.47; Si 2.03 -2.67 -0.75; Si 2.17 -0.39 -2.67; N 1.06 0.73 -3.24; Si -2.18 1.36 -2.44; Si -3.50 0.77 0.18"}, "cell 4": {"from_its_crystal_eV": 3.1, "charge_correction_in_that_eV": 0.2, "film's_bonds_changed": {"broken": {"Si–N": 2}, "made": {"Si–N": 1}}, "neighbours_Å": "N 1.99, N 2.26, Si 2.28, N 2.34, N 2.36, N 2.39", "guest's_Bader_charge_e": 0.32, "cell's_moment_μB": 1.0, "guest's_Hirshfeld_moment_μB": 0.67, "highest_filled_level": {"over_the_film's_valence_edge_eV": 0.21, "share_on_the_guest": 0.49}, "lowest_empty_level": {"over_the_film's_valence_edge_eV": 1.73, "share_on_the_guest": 0.55}, "atoms_within_3.6_Å_of_the_guest_xyz": "N 0.08 -1.14 1.63; N 1.84 1.31 0.06; Si -2.07 0.95 -0.15; N -1.19 1.55 1.29; N 0.21 1.16 -2.04; N 1.00 -2.06 -0.68; Si 0.35 -2.62 0.86; Si 1.02 2.42 -1.04; Si 0.95 -0.59 2.98; Si 1.23 0.05 -2.98; Si 2.21 1.79 1.66; N -2.19 2.20 -1.30; Si -1.69 0.83 2.84; Si -0.33 3.17 1.36; Si 0.30 -2.70 -2.17; N 2.39 0.33 2.54; Si -1.28 1.88 -2.74; N -0.04 3.56 -0.30"}}}, "+2": {"mean_from_its_crystal_eV": {"r²SCAN": 5.22, "r²SCAN+rVV10": 5.14, "PBEsol": 4.93}, "mean_from_the_free_atom_eV": {"r²SCAN+rVV10": -3.42, "PBEsol": -4.54, "HSE06": -2.84, "DD-PBE0": -2.84}, "r²SCAN_lowest_sites": {"cell 1": {"charge_correction_in_that_eV": 0.65, "film's_bonds_changed": {"broken": {"Si–N": 4}, "made": {"Si–N": 4}}, "neighbours_Å": "N 1.92, N 2.11, N 2.21, Si 2.30, N 2.47, N 2.55", "guest's_Bader_charge_e": 0.68, "cell's_moment_μB": 2.0, "guest's_Hirshfeld_moment_μB": 1.36, "highest_filled_level": {"over_the_film's_valence_edge_eV": -0.51, "share_on_the_guest": 0.67}, "lowest_empty_level": {"over_the_film's_valence_edge_eV": 0.69, "share_on_the_guest": 0.54}, "atoms_within_3.6_Å_of_the_guest_xyz": "N 1.83 0.07 -0.59; N 0.26 2.10 0.04; N -0.97 -1.99 0.06; Si -1.40 1.79 -0.32; N -2.33 0.55 0.61; N -0.44 -0.67 -2.42; Si -2.32 -1.19 0.95; Si -1.09 -2.06 -1.70; Si 2.88 -0.25 0.68; N -1.70 1.76 -2.09; Si 2.32 0.69 -2.18; Si 1.88 2.54 0.77; Si -0.56 0.89 -3.08; N 2.34 -1.45 1.82; N 0.98 1.75 -2.66; Si 0.71 3.01 -1.47; Si 0.86 -1.71 -3.00"}, "cell 2": {"from_its_crystal_eV": 4.67, "charge_correction_in_that_eV": 0.72, "film's_bonds_changed": {"broken": {"Si–N": 3}, "made": {"Si–N": 1}}, "neighbours_Å": "N 1.95, N 1.95, N 2.05, Si 2.26, N 2.45", "guest's_Bader_charge_e": 0.49, "cell's_moment_μB": 0, "highest_filled_level": {"over_the_film's_valence_edge_eV": -0.43, "share_on_the_guest": 0.57}, "lowest_empty_level": {"over_the_film's_valence_edge_eV": 0.82, "share_on_the_guest": 0.48}, "atoms_within_3.6_Å_of_the_guest_xyz": "N -1.71 0.60 -0.71; N 0.01 -1.84 -0.65; N 0.85 1.86 0.19; Si -1.59 -0.98 1.27; N 1.81 -0.63 1.52; Si 0.42 -1.44 -2.25; N -0.43 -0.06 -2.97; Si -0.19 2.70 1.37; Si -1.76 0.90 -2.39; Si 0.81 -1.81 2.41; Si 1.80 2.22 -1.28; Si -2.84 1.23 0.47; N 2.13 -1.37 -1.94; N -0.83 -1.33 2.84; Si -0.65 -3.20 0.11; Si 2.07 1.09 2.29; N -1.88 2.48 1.07; N -2.94 -0.06 1.57; N -2.14 -2.49 0.57; N 0.53 1.87 2.77; N 1.92 1.15 -2.64"}, "cell 3": {"from_its_crystal_eV": 5.54, "charge_correction_in_that_eV": 0.87, "film's_bonds_changed": {"made": {"Si–N": 1}}, "neighbours_Å": "N 1.98, N 2.04, N 2.11, Si 2.38, N 2.68", "guest's_Bader_charge_e": 0.74, "cell's_moment_μB": 2.0, "guest's_Hirshfeld_moment_μB": 1.43, "highest_filled_level": {"over_the_film's_valence_edge_eV": -0.46, "share_on_the_guest": 0.63}, "lowest_empty_level": {"over_the_film's_valence_edge_eV": 0.63, "share_on_the_guest": 0.63}, "atoms_within_3.6_Å_of_the_guest_xyz": "N -0.37 -1.29 1.45; N 1.36 1.46 0.44; N 0.02 1.43 -1.55; Si 1.95 0.66 -1.20; N -0.38 -1.96 -1.78; Si -1.35 0.87 -2.34; Si 0.32 2.69 1.15; N 1.49 -2.66 0.17; N 2.04 -0.85 -2.14; Si 0.88 -2.45 1.83; N -0.09 1.84 2.64; N -2.57 -0.27 -1.97; Si 2.67 -1.74 -0.73; Si 0.58 -1.13 -3.02; N 3.30 -0.14 -0.13; Si -1.76 -1.45 2.42; Si 3.03 1.19 1.08; Si 0.39 -3.38 -1.06"}, "cell 4": {"from_its_crystal_eV": 4.04, "charge_correction_in_that_eV": 0.76, "film's_bonds_changed": {"broken": {"Si–N": 2}, "made": {"Si–N": 1}}, "neighbours_Å": "N 2.12, N 2.12, N 2.15, N 2.15, N 2.36, Si 2.41, N 2.48", "guest's_Bader_charge_e": 0.78, "cell's_moment_μB": 0, "highest_filled_level": {"over_the_film's_valence_edge_eV": 0.04, "share_on_the_guest": 0.54}, "lowest_empty_level": {"over_the_film's_valence_edge_eV": 2.04, "share_on_the_guest": 0.5}, "atoms_within_3.6_Å_of_the_guest_xyz": "N -1.33 -0.39 1.61; N 0.64 2.02 -0.13; N 1.23 -1.48 0.95; N 0.67 0.27 -2.02; N -0.86 -2.14 -0.50; Si 1.57 -0.15 1.82; N -1.81 1.20 -1.20; Si -2.13 -1.48 0.59; Si 0.84 -2.59 -0.18; Si -1.01 2.52 -0.48; Si 1.59 1.65 -1.64; Si -1.47 0.56 -2.81; Si 1.65 -0.97 -2.75; N 1.57 -2.40 -1.75; Si -1.10 0.11 3.18; N -1.77 2.85 0.96; N -3.34 -0.91 -0.47; N 0.68 0.15 3.44; Si 1.30 3.09 1.21"}}}, "+3": {"mean_from_its_crystal_eV": {"r²SCAN": 6.85, "r²SCAN+rVV10": 6.73, "PBEsol": 6.24}, "mean_from_the_free_atom_eV": {"r²SCAN": -1.24, "r²SCAN+rVV10": -1.83, "PBEsol": -3.22, "HSE06": -1.39, "DD-PBE0": -1.39}, "r²SCAN_lowest_sites": {"cell 1": {"from_its_crystal_eV": 8.18, "charge_correction_in_that_eV": 1.69, "film's_bonds_changed": {"broken": {"Si–N": 2}, "made": {"Si–N": 3}}, "neighbours_Å": "N 1.99, N 2.04, N 2.12, N 2.16, N 2.20, Si 2.51, N 2.64", "guest's_Bader_charge_e": 1.05, "cell's_moment_μB": 1.0, "guest's_Hirshfeld_moment_μB": 0.61, "highest_filled_level": {"over_the_film's_valence_edge_eV": -1.29, "share_on_the_guest": 0.35}, "lowest_empty_level": {"over_the_film's_valence_edge_eV": -0.29, "share_on_the_guest": 0.51}, "atoms_within_3.6_Å_of_the_guest_xyz": "N 1.85 -0.74 -0.02; N -0.75 0.85 -1.69; N -1.75 1.02 0.61; N -1.52 -1.53 -0.03; N 1.06 1.92 -0.19; Si 0.87 1.72 1.61; Si -2.06 -0.64 1.32; N 0.16 -1.89 -1.84; Si -0.04 -0.37 -2.67; Si 1.58 -2.16 -0.92; Si 0.98 1.85 -1.96; Si -2.34 1.30 -1.10; N 1.03 0.42 2.84; N -1.21 -1.43 2.57; N 1.45 0.44 -2.91; Si 0.36 -1.20 3.07; Si 3.39 -0.11 0.27; Si -1.71 2.31 1.86"}, "cell 2": {"from_its_crystal_eV": 6.64, "charge_correction_in_that_eV": 1.58, "film's_bonds_changed": {"broken": {"Si–N": 4}, "made": {"Si–N": 2}}, "neighbours_Å": "N 1.90, N 1.96, N 2.00, Si 2.39, N 2.57", "guest's_Bader_charge_e": 0.88, "cell's_moment_μB": 1.0, "guest's_Hirshfeld_moment_μB": 0.75, "lowest_empty_level": {"over_the_film's_valence_edge_eV": -0.21, "share_on_the_guest": 0.63}, "atoms_within_3.6_Å_of_the_guest_xyz": "N -1.72 0.52 -0.60; N 0.04 -1.88 -0.57; N 0.86 1.80 0.17; Si -1.58 -1.13 1.41; N 1.90 -0.70 1.58; Si 0.52 -1.52 -2.16; N -0.34 -0.10 -2.77; Si -1.73 0.85 -2.29; Si -0.13 2.64 1.43; Si -2.82 1.13 0.63; Si 1.86 2.17 -1.26; N -0.61 -1.20 2.82; N 2.21 -1.44 -1.84; N -1.83 2.37 1.20; Si 0.91 -1.87 2.49; Si -0.58 -3.27 0.17; Si 2.15 1.00 2.40; N 0.61 1.80 2.80; N -2.07 -2.60 0.65; N -2.93 -0.21 1.68; N 2.00 1.09 -2.60"}, "cell 3": {"from_its_crystal_eV": 7.16, "charge_correction_in_that_eV": 1.62, "film's_bonds_changed": {"broken": {"Si–N": 1}, "made": {"Si–N": 1}}, "neighbours_Å": "N 2.04, N 2.11, N 2.13, N 2.14, N 2.21", "guest's_Bader_charge_e": 1.2, "cell's_moment_μB": 1.0, "guest's_Hirshfeld_moment_μB": 0.76, "highest_filled_level": {"over_the_film's_valence_edge_eV": -1.17, "share_on_the_guest": 0.56}, "lowest_empty_level": {"over_the_film's_valence_edge_eV": 0.12, "share_on_the_guest": 0.65}, "atoms_within_3.6_Å_of_the_guest_xyz": "N 0.30 1.78 -0.95; N -1.65 1.02 0.83; N -1.61 -1.05 -0.92; N 1.38 -1.63 -0.20; N 1.74 0.90 1.02; Si 0.91 2.42 0.50; Si -2.62 -0.30 0.26; Si 2.66 -0.31 0.07; N 0.32 -0.70 -2.72; Si 1.03 -2.08 -1.95; Si -1.46 -0.85 -2.80; Si -1.63 -2.78 -0.74; Si -1.94 2.68 0.38; Si -1.31 1.57 2.64; N 0.19 0.88 3.25; N -0.52 2.98 1.54; N -2.88 -1.15 1.67; Si 1.86 1.00 2.84; N -1.42 -3.12 0.93"}, "cell 4": {"from_its_crystal_eV": 5.4, "charge_correction_in_that_eV": 1.62, "film's_bonds_changed": {"broken": {"Si–N": 2}, "made": {"Si–N": 1}}, "neighbours_Å": "N 2.02, N 2.07, N 2.09, N 2.19, N 2.26, N 2.37", "guest's_Bader_charge_e": 1.24, "cell's_moment_μB": 1.0, "guest's_Hirshfeld_moment_μB": 0.68, "highest_filled_level": {"over_the_film's_valence_edge_eV": -0.82, "share_on_the_guest": 0.65}, "lowest_empty_level": {"over_the_film's_valence_edge_eV": 0.36, "share_on_the_guest": 0.58}, "atoms_within_3.6_Å_of_the_guest_xyz": "N 1.30 -1.20 0.97; N 0.86 0.31 -1.86; N -1.20 -0.27 1.69; N 0.81 2.03 0.05; N -0.72 -2.12 -0.36; N -1.67 1.28 -1.10; Si -1.99 -1.42 0.71; Si 0.99 -2.51 -0.04; Si -0.82 2.57 -0.35; Si 1.75 1.71 -1.48; Si -1.41 0.63 -2.71; Si 1.91 -0.84 2.46; Si 1.81 -0.93 -2.58; N -3.19 -0.85 -0.36; N 1.74 -2.35 -1.59; Si -0.93 0.22 3.28; N -1.24 -1.11 -3.03; Si -3.35 0.84 -0.37; N -1.61 2.91 1.06; Si -1.20 -2.62 -1.99"}}}, "+4": {"mean_from_its_crystal_eV": {"r²SCAN": 9.4, "r²SCAN+rVV10": 9.25, "PBEsol": 8.45}, "mean_from_the_free_atom_eV": {"r²SCAN": 1.31, "r²SCAN+rVV10": 0.69, "PBEsol": -1.02, "HSE06": 1.06, "DD-PBE0": 1.05}, "r²SCAN_lowest_sites": {"cell 1": {"from_its_crystal_eV": 10.58, "charge_correction_in_that_eV": 3.05, "film's_bonds_changed": {"broken": {"Si–N": 2}, "made": {"Si–N": 3}}, "neighbours_Å": "N 1.90, N 1.98, N 2.04, N 2.14, N 2.14, N 2.67", "guest's_Bader_charge_e": 1.39, "cell's_moment_μB": 0, "highest_filled_level": {"over_the_film's_valence_edge_eV": -1.59, "share_on_the_guest": 0.43}, "lowest_empty_level": {"over_the_film's_valence_edge_eV": -0.22, "share_on_the_guest": 0.45}, "atoms_within_3.6_Å_of_the_guest_xyz": "N -1.39 -1.27 0.23; N -0.57 1.19 -1.48; N 1.99 -0.36 0.24; N 0.40 -1.41 -1.55; N -1.43 1.31 0.90; Si -1.90 -0.29 1.61; Si 0.20 0.09 -2.54; Si 1.86 -1.78 -0.68; N 1.32 2.31 0.11; Si -2.12 1.68 -0.83; Si 1.28 2.24 -1.64; Si 1.13 2.18 1.85; N -0.98 -1.08 2.79; N 1.71 0.86 -2.67; N 1.24 0.81 3.01; Si 0.59 -0.81 3.28; Si -2.29 -2.54 -0.60; Si 3.54 0.28 0.54"}, "cell 2": {"from_its_crystal_eV": 9.37, "charge_correction_in_that_eV": 2.92, "film's_bonds_changed": {"broken": {"Si–N": 1}, "made": {"Si–N": 2}}, "neighbours_Å": "N 1.88, N 2.05, N 2.17, N 2.25, N 2.29, N 2.36, Si 2.49", "guest's_Bader_charge_e": 1.36, "cell's_moment_μB": 0, "lowest_empty_level": {"over_the_film's_valence_edge_eV": -0.91, "share_on_the_guest": 0.48}, "atoms_within_3.6_Å_of_the_guest_xyz": "N 1.45 -1.20 -0.08; N -1.44 -0.74 1.26; N 0.20 0.69 2.04; N -0.16 -1.11 -1.94; N 1.14 1.55 -1.24; N -1.70 1.62 0.15; Si -0.02 0.62 -2.41; Si -1.52 1.21 1.82; Si -0.33 -0.97 2.56; Si 1.51 -1.79 -1.82; Si 1.95 -2.24 1.21; N -1.47 1.53 -2.52; N 0.60 -2.35 2.30; Si 2.85 0.90 -1.51; Si 1.65 1.36 2.81; Si -2.63 1.96 -1.34; Si -3.04 -1.43 1.23"}, "cell 3": {"from_its_crystal_eV": 9.68, "charge_correction_in_that_eV": 3.09, "film's_bonds_changed": {"broken": {"Si–N": 2}, "made": {"Si–N": 1}}, "neighbours_Å": "N 1.85, N 1.93, N 2.16, N 2.21, N 2.37, N 2.39, Si 2.43", "guest's_Bader_charge_e": 1.4, "cell's_moment_μB": 0, "lowest_empty_level": {"over_the_film's_valence_edge_eV": -0.64, "share_on_the_guest": 0.46}, "atoms_within_3.6_Å_of_the_guest_xyz": "N -1.59 0.92 -0.18; N 1.18 1.15 1.02; N 1.28 -1.74 -0.01; N -0.20 -1.16 -1.87; N -0.33 -1.10 2.07; N 0.14 1.35 -1.96; Si -0.11 -2.29 0.82; Si -1.35 2.14 -1.39; Si 2.55 1.51 -0.11; Si 1.46 -1.95 -1.72; Si 0.74 0.05 -3.08; Si -2.92 1.05 0.88; N 3.31 -0.04 0.02; Si 1.37 1.48 2.74; N 2.25 -0.67 -2.53; Si 2.97 -1.68 0.64; Si -1.58 -1.75 -2.71"}, "cell 4": {"from_its_crystal_eV": 7.95, "charge_correction_in_that_eV": 2.99, "film's_bonds_changed": {"broken": {"Si–N": 2}, "made": {"Si–N": 1}}, "neighbours_Å": "N 2.00, N 2.01, N 2.03, N 2.15, N 2.24, N 2.40", "guest's_Bader_charge_e": 1.58, "cell's_moment_μB": 2.0, "guest's_Hirshfeld_moment_μB": 1.32, "highest_filled_level": {"over_the_film's_valence_edge_eV": -1.96, "share_on_the_guest": 0.37}, "lowest_empty_level": {"over_the_film's_valence_edge_eV": -1.1, "share_on_the_guest": 0.62}, "atoms_within_3.6_Å_of_the_guest_xyz": "N -1.19 -0.23 1.59; N 1.28 -1.22 0.96; N 0.88 0.24 -1.81; N 0.75 2.01 0.02; N -0.72 -2.08 -0.41; N -1.70 1.26 -1.14; Si -2.04 -1.43 0.65; Si 0.99 -2.54 -0.06; Si -0.88 2.59 -0.41; Si 1.73 1.69 -1.51; Si -1.52 0.64 -2.77; Si 1.91 -0.88 2.45; Si 1.82 -0.97 -2.60; N 1.73 -2.38 -1.60; N -3.23 -0.86 -0.40; Si -0.95 0.20 3.24; N -1.27 -1.10 -3.06; N -1.66 2.92 1.01; Si -3.40 0.83 -0.40; Si -1.22 -2.61 -2.04"}}}}, "doubts": ["Some of these results are doubtful; see the notes after them."], "notes_on_the_results": {"doubts": ["At charge −1 in cell 1, the guest binds to or undoes a flaw of the cell's own (N with 2 bonds, N with 4 bonds, Si with 5 bonds), which may hold some of the charge, and may be rarer in a real film.", "At charge −1 in cell 2, the guest binds to or undoes a flaw of the cell's own (N with 2 bonds, N with 4 bonds), which may hold some of the charge, and may be rarer in a real film.", "At charge −1 in cell 3, in PBEsol, an electron lies in the film, away from the guest.", "At charge −1 in cell 3, in r²SCAN, r²SCAN+rVV10, HSE06 and DD-PBE0, much of the spin lies in the film, away from the guest.", "At charge −1 in cell 3, the guest binds to or undoes a flaw of the cell's own (N with 2 bonds, N with 4 bonds), which may hold some of the charge, and may be rarer in a real film.", "At charge −1 in cell 4, the guest binds to or undoes a flaw of the cell's own (N with 2 bonds, N with 4 bonds), which may hold some of the charge, and may be rarer in a real film.", "At charge 0 in cell 1, the guest binds to or undoes a flaw of the cell's own (N with 2 bonds, N with 4 bonds, Si with 5 bonds), which may hold some of the charge, and may be rarer in a real film.", "At charge 0 in cell 2, the guest binds to or undoes a flaw of the cell's own (N with 2 bonds, N with 4 bonds), which may hold some of the charge, and may be rarer in a real film.", "At charge 0 in cell 3, the guest binds to or undoes a flaw of the cell's own (N with 2 bonds), which may hold some of the charge, and may be rarer in a real film.", "At charge 0 in cell 4, the guest binds to or undoes a flaw of the cell's own (N with 2 bonds, N with 4 bonds), which may hold some of the charge, and may be rarer in a real film.", "At charge 0, the cells' sites rank quite differently in PBEsol than in r²SCAN, so the mean there is probably too high, and its levels unsure.", "At charge +1 in cell 1, the guest binds to or undoes a flaw of the cell's own (N with 2 bonds, N with 4 bonds, Si with 5 bonds), which may hold some of the charge, and may be rarer in a real film.", "At charge +1 in cell 2, the guest binds to or undoes a flaw of the cell's own (Si with 5 bonds), which may hold some of the charge, and may be rarer in a real film.", "At charge +1 in cell 3, the guest binds to or undoes a flaw of the cell's own (N with 2 bonds), which may hold some of the charge, and may be rarer in a real film.", "At charge +1 in cell 4, the guest binds to or undoes a flaw of the cell's own (N with 2 bonds, N with 4 bonds), which may hold some of the charge, and may be rarer in a real film.", "At charge +2 in cell 1, the guest binds to or undoes a flaw of the cell's own (N with 2 bonds, N with 4 bonds), which may hold some of the charge, and may be rarer in a real film.", "At charge +2 in cell 1, the film ends 0.32 eV lower in r²SCAN once the guest is taken out again, and that gain isn't counted.", "At charge +2 in cell 2, the guest binds to or undoes a flaw of the cell's own (Si with 5 bonds), which may hold some of the charge, and may be rarer in a real film.", "At charge +2 in cell 3, the guest binds to or undoes a flaw of the cell's own (N with 2 bonds, N with 4 bonds, Si with 5 bonds), which may hold some of the charge, and may be rarer in a real film.", "At charge +2 in cell 4, the guest binds to or undoes a flaw of the cell's own (N with 2 bonds, N with 4 bonds, Si with 5 bonds), which may hold some of the charge, and may be rarer in a real film.", "At charge +3 in cell 1, the guest binds to or undoes a flaw of the cell's own (N with 2 bonds), which may hold some of the charge, and may be rarer in a real film.", "At charge +3 in cell 2, the guest binds to or undoes a flaw of the cell's own (Si with 5 bonds), which may hold some of the charge, and may be rarer in a real film.", "At charge +3 in cell 3, the guest binds to or undoes a flaw of the cell's own (N with 2 bonds), which may hold some of the charge, and may be rarer in a real film.", "At charge +3 in cell 4, the guest binds to or undoes a flaw of the cell's own (N with 2 bonds, Si with 5 bonds), which may hold some of the charge, and may be rarer in a real film.", "At charge +3, the cells' sites rank quite differently in HSE06 and DD-PBE0 than in r²SCAN, so the mean there is probably too high, and its levels unsure.", "At charge +4 in cell 1, the guest binds to or undoes a flaw of the cell's own (N with 2 bonds), which may hold some of the charge, and may be rarer in a real film.", "At charge +4 in cell 3, the guest binds to or undoes a flaw of the cell's own (N with 2 bonds), which may hold some of the charge, and may be rarer in a real film.", "At charge +4 in cell 4, the state in PBEsol has a moment of about 0 μB, but the structure was found with 2.", "At charge +4 in cell 4, the guest binds to or undoes a flaw of the cell's own (N with 2 bonds, Si with 5 bonds), which may hold some of the charge, and may be rarer in a real film."]}, "run_times": ["the guest's starting places, by geometry alone, 4 runs: 8 to 9 s each on 4 vCPUs (AMD EPYC 9755).", "relaxations with a learned potential, and not DFT, 48 runs (113 atoms): 3 to 28 s each on one shared H100.", "relaxations at each charge, in r²SCAN at the searches' cutoff, in our DFT code, 4 runs (113 atoms): 269 to 328 s each on one H100.", "relaxations at each charge, in r²SCAN at the searches' cutoff, in our DFT code, 7 runs (113 atoms): 158 to 1,319 s each on 4 vCPUs (AMD EPYC 9755).", "single points in r²SCAN, then r²SCAN+rVV10, then PBEsol, with the search for lower states, in our DFT code, 28 runs (112 to 113 atoms): 47 to 391 s each on 8 vCPUs (AMD EPYC, AMD EPYC 9755, Intel Xeon).", "single points in HSE06, then DD-PBE0, with the search for lower states, in our DFT code, 4 runs (112 atoms): 13 to 22 s each on one H200.", "relaxations of the film with the guest taken out, in r²SCAN at the searches' cutoff, in our DFT code, 4 runs (112 atoms): 351 to 507 s each on 4 vCPUs (AMD EPYC 9755, AMD EPYC 9845).", "single points in r²SCAN, with the search for lower states, in our DFT code, 4 runs (112 atoms): 32 to 214 s each on 8 vCPUs (AMD EPYC 9755).", "single points in HSE06, then DD-PBE0, with the search for lower states, in our DFT code, 24 runs (113 atoms): 23 to 73 s each on one H100.", "the free atom in r²SCAN, in our DFT code (1 atoms): 30 s on 8 vCPUs (AMD EPYC).", "the free atom in r²SCAN+rVV10, in our DFT code (1 atoms): 38 s on 8 vCPUs (AMD EPYC).", "the free atom in PBEsol, in our DFT code (1 atoms): 22 s on 8 vCPUs (AMD EPYC).", "the free atom in HSE06, in our DFT code (1 atoms): 49 s on 8 vCPUs (AMD EPYC).", "the free atom in DD-PBE0, in our DFT code (1 atoms): 73 s on 8 vCPUs (AMD EPYC 9755).", "the guest's own crystal, relaxed in r²SCAN, in our DFT code (2 atoms): 19 s on 8 vCPUs (AMD EPYC).", "the guest's own crystal, relaxed in r²SCAN+rVV10, in our DFT code (2 atoms): 22 s on 8 vCPUs (AMD EPYC).", "the guest's own crystal, relaxed in PBEsol, in our DFT code (2 atoms): 13 s on 8 vCPUs (AMD EPYC)."]}